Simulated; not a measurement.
{"formula": "MoO(PO4)", "space_group": "Cc", "property": "surface energy and band edges", "of": {"face": "(0 1 0)", "termination": "2 O (out of MoO2), with Mo (out of MoO2) at 0.23 Å and O at 0.68 Å beneath it as cut"}, "method": {"name": "r²SCAN+U (U = 2.7 eV on Mo) on a slab, with HSE06 for the band edges that are marked so", "program": "dft", "known_error": "Magnets with a gap are untested, and on ten faces of other crystals ionisation energies were on average 0.8 eV too low in r²SCAN and 0.4 eV off in HSE06, and up to 1.7 and 1.1 too low. No slab in those tests had a U."}, "notes": ["Those differ slightly, which adds to the error of any difference between the runs, and can by itself fail a check.", "The slab was started in the crystal's magnetic order, and no other was tried at the face.", "The band edges are the crystal's own, and leave out the face's states in the gap.", "The moments are sizes, for each element's outermost atoms, however deep those lie. Each is within a sphere whose radius is about 0.4 of its atom's shortest bond, so a change in that bond at the face changes the value by that alone.", "The cut isn't flat, but goes round some atoms.", "The cut breaks 12.3 Mo–O (1.99 to 2.32 Å) bonds per nm², for the two new faces together.", "The slab is bare and stoichiometric. A learned potential (PET-OMat) chose its cut and starting positions, from which r²SCAN+U relaxed it, with its middle held. A reconstruction may have been missed.", "The remaining notes are on the crystal's structure and ground state.", "The gap in r²SCAN+U may be too narrow, but a U on Mo or W can also open a gap in a crystal that is really a metal.", "r²SCAN+U can choose the wrong magnetic order, or give one to a crystal that really has none.", "A U can give moments to a compound with one d electron that really has none, as it does the metal SrVO₃, and VO₂, whose ions really pair."], "caution": "Some of these results are doubtful; see the notes after them.", "structure": {"cell": {"a": 7.456, "b": 7.125, "c": 7.38, "beta": 117.78}, "sites": [["Mo", "4a", 0, 0.2311, 0], ["P", "4a", 0.2071, 0.3667, 0.7092], ["O", "4a", 0.0513, 0.4933, 0.5417], ["O", "4a", 0.1019, 0.2342, 0.7935], ["O", "4a", 0.2131, 0.1681, 0.212], ["O", "4a", 0.3104, 0.2391, 0.6181], ["O", "4a", 0.3667, 0.4866, 0.8818]], "relaxed_in": "r²SCAN+U (U = 2.7 eV on Mo)", "starting_structure": "a calculated one from the Materials Project", "slab": {"atoms": 84, "thickness_A": 21.4, "surface_cell": {"a": 7.46, "b": 7.38, "gamma": 62.2}}}, "values": {"surface_energy_J_per_m2": 1.0, "ionisation_energy_eV": 7.39, "electron_affinity_eV": 5.55, "ionisation_energy_hse06_eV": 7.6, "electron_affinity_hse06_eV": 5.31, "gap_at_face_eV": 1.73, "filled_surface_states_above_valence_top_eV": 0.11, "tensile_surface_stress_averaged_over_directions_N_per_m": -0.2, "outer_atoms_move_out_from_slab_middle_A": {"O": {"least": -0.17, "greatest": 0.05}}, "moment_within_spheres_of_topmost_atoms_μB": {"Mo": 0.4}, "their_moment_within_spheres_in_the_crystal_μB": {"Mo": 0.43}}, "ground_state": {"method": "r²SCAN+U", "program": "dft", "energy_above_hull_meV_per_atom": 6, "magnetic_order": "antiferromagnetic"}, "notes_on_the_results": {"notes": ["Relaxing moves O atoms by up to 3.1 Å, so the values are of a face that has rearranged, and may no longer end as it was cut.", "In HSE06 the crystal and the slab may have their open shells in different states, so its band edges are less sure.", "In the slab's middle, the orbitals that have a U started from the crystal's own filling. Near its faces they went on from a thinner slab's, which had started from that too. The free atoms were slightly shaken. Some or all of the outer Mo ions ended in another filling than the crystal's. The outer ions' other fillings weren't searched, and one may lie lower.", "The remaining notes are on the crystal's structure and ground state.", "The crystal lies 6 meV per atom above another structure of this formula, one from the Materials Project in space group P4/n."]}, "run_times": {"this_property": ["The learned potential PET-OMat, first guess at the structure, which DFT may not use (28 atoms): 12 s on 4 vCPUs (AMD EPYC).", "The learned potential PET-OMat, screening and relaxations of candidate slabs, 3 runs: from 3.0 min (at most 96 atoms, 1 face) to 11 min (at most 200 atoms, 5 faces) on 16 vCPUs (AMD EPYC), summing to 20 min.", "r²SCAN+U single point (140 atoms, 6 k-points, spin-polarised, cell with vacuum): 42 min on 16 vCPUs (Intel Xeon).", "r²SCAN+U single point, 2 runs (140 atoms, 48 k-points, spin-polarised, cell with vacuum): 66 min to 2.1 h each on 32 vCPUs (Intel Xeon).", "r²SCAN+U single point, 9 runs (spin-polarised): from 9 s (28 atoms, 36 k-points) to 3.1 min (28 atoms, 672 k-points) on 16 vCPUs (AMD EPYC), summing to 9.2 min.", "r²SCAN+U relaxation in a fixed cell, 6 runs (spin-polarised): from 36 s (28 atoms, 36 k-points, 6 steps) to 6.3 min (84 atoms, 6 k-points, cell with vacuum, 10 steps) on 16 vCPUs (AMD EPYC), summing to 13 min.", "r²SCAN+U relaxation in a fixed cell, 2 runs (140 atoms, spin-polarised, cell with vacuum): 60 min (20 k-points, 4 steps) and 76 min (9 k-points, 8 steps) on 32 vCPUs.", "r²SCAN+U single point with band energies (140 atoms, 48 k-points, bands at 17 k-points, spin-polarised, cell with vacuum): 60 min on 32 vCPUs (Intel Xeon).", "HSE06 single point with band energies (28 atoms, 3×3×3 k-mesh, bands at 4 k-points, spin-polarised): 96 s on 16 vCPUs (AMD EPYC).", "PBEsol+U single point, 2 runs (28 atoms, 8 k-points, spin-polarised): 7 to 9 s each on 4 vCPUs (AMD EPYC).", "PBEsol+U search for the lowest filling of the orbitals (28 atoms, 8 k-points, spin-polarised, light settings): 56 s on 4 vCPUs (AMD EPYC).", "HSE06 single point with band energies (28 atoms, 3×3×3 k-mesh, bands at 4 k-points, spin-polarised): 4.8 min on 16 vCPUs (AMD EPYC).", "r²SCAN+U single point with band energies, 2 runs (spin-polarised): 10 s (28 atoms, 3×3×3 k-mesh, bands at 1 k-point) and 2.5 min (84 atoms, 9 k-points, bands at 20 k-points, cell with vacuum) on 16 vCPUs (AMD EPYC).", "HSE06 single point (84 atoms, 6 k-points, spin-polarised, cell with vacuum): 73 min on 32 vCPUs (AMD EPYC).", "HSE06 single point (56 atoms, 4 k-points, spin-polarised, cell with vacuum): 25 min on 16 vCPUs (AMD EPYC).", "Together these used 276 vCPU-hours.", "These runs were for 2 cuts of its faces together."]}}